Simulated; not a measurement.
{"formula": "TmFeO3", "space_group": "P6_3cm", "property": "refractive index and optical absorption", "method": {"name": "r²SCAN+U by independent particles, moved to HSE06's gap, without excitons, local fields, phonons or spin–orbit coupling", "program": "our DFT code", "known_error": "We have no test on magnets or with 4f electrons held in the core, and in our tests on 54 other crystals with direct gaps over 1.2 eV, it missed the refractive index measured below the gap by 3% on average."}, "notes": ["The onsets share the error of HSE06's gap. In our tests on 44 magnetic insulators of 3d metals, HSE06 missed the measured gap, mostly an edge of absorption, by 0.7 eV on average, and was usually too wide.", "The remaining notes are on the crystal's structure and ground state.", "Tm is calculated as trivalent, with its 4f electrons held in the core, so their moment and levels are left out. Its PAW file is pslibrary's, regenerated with an added f projector that was set by agreement with VASP.", "Tm's empty 4f level may really lie below the conduction band, and narrow the gap.", "In our tests on oxides, the gap in r²SCAN with a U missed measured ones by 0.5 eV on average, and was about as often too wide as too narrow.", "r²SCAN+U can choose the wrong magnetic order, or give one to a crystal that really has none."], "caution": "Some of these results are doubtful; see the notes after them.", "structure": {"cell": {"a": 5.985, "c": 11.676}, "sites": [["Tm", "2a", 0, 0, 0], ["Tm", "4b", "1/3", "2/3", 0.0437], ["Fe", "6c", 0.3339, 0, 0.2756], ["O", "2a", 0, 0, 0.2999], ["O", "4b", "1/3", "2/3", 0.2552], ["O", "6c", 0.3049, 0, 0.1101], ["O", "6c", 0.3615, 0, 0.4398]], "relaxed_in": "r²SCAN+U (U = 2.5 eV on Fe)", "starting_structure": "a calculated one from the Materials Project"}, "values": {"refractive_index_at_long_wavelengths": 2.07, "electronic_permittivity": 4.27, "refractive_index_at_589_nm": 2.15, "refractive_index_at_589_nm_by_polarisation": {"across c": 2.13, "along c": 2.18}, "birefringence_at_long_wavelengths": 0.082, "birefringence_at_589_nm": 0.09, "abbe_number": 15, "onset_of_direct_absorption_at_1_per_μm_eV": 3.05, "onset_above_band_gap_eV": 0.01, "onset_of_direct_absorption_at_10_per_μm_eV": 3.13, "direct_absorption_at_589_nm_per_μm": 0, "efficiency_of_an_ideal_solar_cell_0.5_μm_thick_by_direct_absorption_percent": 4.0}, "ground_state": {"method": "r²SCAN+U", "program": "our DFT code", "energy_above_hull_meV_per_atom": 5, "magnetic_order_without_4f_moments": "antiferromagnetic", "kind_of_order_is_decided_in_this_method": false}, "notes_on_the_results": {"notes": ["Every transition is moved up by 1.06 eV, which makes the least direct gap 3.05 eV, as in HSE06. That is also its band gap, to within 0.02 eV.", "The transition across r²SCAN+U's least direct gap is weak: its Kane energy 2|p|²/m is 0.10 eV, as a mean over polarisations (0.15 across c and 0.00 along c). That is summed over the 2 transitions within about 0.03 eV of the lowest. The first transition at that point whose mean Kane energy is 1 eV or more lies 2.17 eV higher. But absorption is strong just above that gap, so the transition across the least direct gap doesn't describe the edge.", "Some polarisation reaches 1 per μm at 3.05 eV, and at 3.56 eV all of them do, a spread of 0.51 eV. By axis, it is first reached at 3.05 eV across c and 3.56 eV along c.", "Up to 10 eV, the mean ε₂, smoothed by 0.1 eV, has peaks of 1.0 at 3.2 eV, 3.7 at 5.0 eV, 3.1 at 6.5 eV and 3.6 at 8.3 eV.", "Sunlight (AM1.5G) offers 1.6 mA/cm² above the band gap of 3.04 eV, of which a film 500 nm thick on a mirror, with no reflection at its front, absorbs 1.6. With only the radiative loss of a perfect absorber with that gap, a film's efficiency would be 4.0%.", "In a magnet one shift for all transitions is crude, and those within an ion's own shell, which colour many such crystals, are missing. Its magnetic order, with its orbitals, has less symmetry than the given structure, and so adds to any difference between polarisations. Domains, or warmth, would average that part out. The 4f electrons of Tm are held in the core, so every transition from or to them is missing, and the real crystal can absorb light below these onsets.", "The order of its spins splits polarisations that the given structure makes alike, so the spread of the onsets is unsure, and the birefringence may owe something to that order.", "The remaining notes are on the crystal's structure and ground state.", "The crystal lies 5 meV per atom above another structure of this formula, a measured one (COD 2107088) in space group Pnma.", "The magnetic order is undecided, since the lowest states are too close to rank with confidence.", "In rougher runs, whose k-points may differ, another magnetic order lies only 0.1 meV per Fe above the one that is given, and has a gap in r²SCAN+U that is about 0.4 eV narrower.", "A non-collinear magnetic order, of which none was calculated, is likely to be lower.", "In its magnetic order, a distortion shifts atoms by up to 0.02 Å, which is averaged out in the structure that is given."]}, "run_times": {"this_property": ["Our DFT code, HSE06 single point with band energies (60 atoms, 8 k-points, bands at 6 k-points, spin-polarised): 21 min on 32 vCPUs (AMD EPYC).", "Our DFT code, r²SCAN+U single point with independent-particle optics (60 atoms, 60 k-points, 30-point k-mesh for the optics, 553 bands, k·p interpolation between the k-points, spin-polarised): 6.7 min on 16 vCPUs (AMD EPYC).", "Our DFT code, r²SCAN+U single point with independent-particle optics (60 atoms, 60 k-points, 1 k-point for the optics, 201 empty bands, spin-polarised): 7.3 min on 16 vCPUs (AMD EPYC).", "Together these used 15 vCPU-hours."]}}